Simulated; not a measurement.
{"formula": "Ag2Cu2O3", "space_group": "I4_1/amd", "property": "vacancy", "of": {"defect": "O vacancy", "site": ["O", "8e", 0, 0.25, 0.1372], "charge": 0}, "method": {"name": "r²SCAN supercell, relaxed in a fixed cell", "program": "dft", "known_error": "In 25 pure metals the vacancy's energy was 0.3 eV from the measured one on average and up to 1.1 eV off, and O's in twelve oxides 0.8 eV and up to 1.9; no alloy or metallic compound was checked, and of magnetic compounds only two oxides, whose O vacancies were 0.3 and 0.9 eV too high."}, "notes": ["It is in an antiferromagnetic supercell of 84 atoms that repeats every 10.7 Å.", "In the compound the chemical potential of O is at most its element's, and wherever it is lower, the vacancy costs less by as much.", "Only the neutral defect was calculated, though in a crystal with a gap a charged one may cost less.", "An element's sites are numbered in the order in which the structure lists them.", "The remaining notes are on the crystal's structure and ground state.", "r²SCAN binds monovalent Cu in oxides too weakly against divalent Cu and the metal, by about 0.1 eV for each Cu atom in our test against measurement. So it makes Cu₂O unstable against CuO and Cu, though the real one is stable.", "r²SCAN can choose the wrong magnetic order, or give one to a crystal that really has none."], "caution": "The crystal's structure or ground state is in some doubt; see the notes after the results.", "values": {"formation_energy_with_its_atom_put_in_its_element_eV": 1.91, "the_same_with_no_atom_moved_eV": 3.04, "element_as": "O₂ molecules", "change_of_net_moment_muB": 0.0}, "structure": {"origin_choice": 2, "cell": {"a": 5.871, "c": 10.718}, "sites": [["Ag", "8c", 0, 0, 0], ["Cu", "8d", 0, 0, 0.5], ["O", "4b", 0, 0.25, 0.375], ["O", "8e", 0, 0.25, 0.1372]], "relaxed_in": "r²SCAN", "starting_structure": "a measured one from the Crystallography Open Database"}, "ground_state": {"method": "r²SCAN", "program": "dft", "energy_above_hull_meV_per_atom": 8, "magnetic_order": "antiferromagnetic"}, "notes_on_the_results": {"notes": ["Of the sites that DFT relaxed, the cheapest is O2.", "Relaxing moves the nearest atoms: 2 Cu by 0.18 Å inwards; 2 Ag by 0.41 Å inwards. The distances that shorten by 0.4 Å or more, to under 3.6 Å, are 4 Ag–Cu from 3.39 to 2.77 Å and 2 Ag–O from 4.27 to 3.54 Å.", "The crystal's gap in r²SCAN is 0.79 eV, and the vacancy leaves no level deep in it, and no free electrons or holes. Its empty levels lie down to about 0.1 eV under the conduction band, and its filled levels lie in the valence band or near it, so any electrons that it frees lie that low, which doesn't rule out a deep donor.", "A learned potential (PET-OMat) gave DFT its first guesses, and found no other low minimum by pushing the atoms around this vacancy. From the undistorted crystal, DFT reached the same energy. Also relaxed: another O2 from its first guess, 0.08 eV higher (its largest move is Ag's 0.53 Å and its shortest new contact is Ag–Cu at 2.76 Å); another O2 from the undistorted crystal, 0.20 eV higher (its largest move is Ag's 0.52 Å and its shortest new contact is Ag–Cu at 2.81 Å); O1, 0.67 eV higher (its largest move is O's 0.19 Å); another O1, 0.84 eV higher.", "The remaining notes are on the crystal's structure and ground state.", "In its magnetic order, a distortion strains the crystal by up to 1.0% and shifts atoms by up to 0.02 Å, which is averaged out in the structure that is given.", "Without a U, the gap in r²SCAN of a compound with moments on an open d shell can be several times too narrow."]}, "run_times": {"this_property": ["The learned potential PET-OMat, relaxations of a supercell with a vacancy (83 atoms, 4 defect positions): 2.2 min on 16 vCPUs (AMD EPYC).", "r²SCAN relaxation in a fixed cell, 7 runs (15 k-points, spin-polarised): from 82 s to 5.7 min (both of those: 83 atoms, 5 steps) on 16 vCPUs, summing to 25 min.", "r²SCAN single point, 10 runs (spin-polarised): from 8 s (28 atoms, 45 k-points) to 10 min (83 atoms, 48 k-points) on 16 vCPUs, summing to 27 min.", "Together these used 14 vCPU-hours.", "Its runs, timed or not, include those on the perfect crystal, but not any shared ones behind its element's energy."]}}